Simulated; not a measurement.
{"formula": "Bi2AsTe", "space_group": "R-3m", "property": "relaxed structure and formation energy", "method": {"name": "r²SCAN+rVV10", "program": "our DFT code"}, "notes": ["The values with spin–orbit coupling rest on a further run, with no atom moved. All the others leave it out. In our tests on six compounds, our DFT code and VASP differed by 0.01 eV per atom on average in the coupling's effect on the formation energy.", "The hull is built from a list of measured and predicted phases of these elements, in the same method. Most of those were relaxed by a learned potential and then loosely by DFT, which in a few left the potential's cell as it was.", "Without spin–orbit coupling, which lowers free atoms of Tl, Pb, Bi and Po, the cohesive energy is too high.", "The states at the Fermi level are averaged over about 0.1 eV.", "The formation energy is relative to rhombohedral Bi, grey As and trigonal Te.", "Our list of phases has no other structure of this formula, so none was compared."], "values": {"formation_energy_eV_per_atom": -0.042, "energy_above_hull_meV_per_atom": 95, "cohesive_energy_eV_per_atom": 2.71, "band_gap_eV": 0.0, "states_at_fermi_level_per_eV_per_atom": 0.54, "unenhanced_sommerfeld_coefficient_mJ_per_K2_per_mol_of_atoms": 1.27, "density_g_per_cm3": 8.69, "volume_Å3_per_atom": 29.64, "magnetic_order": "none", "formation_energy_with_spin_orbit_eV_per_atom": -0.024, "band_gap_with_spin_orbit_eV": 0.0, "states_at_fermi_level_with_spin_orbit_per_eV_per_atom": 0.45, "dimensions_of_bonding": 3, "is_polar": false, "nearest_neighbours_Å": {"Bi–As": 2.99, "Bi–Te": 3.22}, "neighbours": {"Bi": "3 As at 2.99 Å and 3 Te at 3.22 Å [BiAs₃Te₃ octahedron, angles 87 to 97°]", "As": "6 Bi at 2.99 Å", "Te": "6 Bi at 3.22 Å"}, "shortest_distances_of_other_pairs_Å": {"Bi–Bi": 3.95}, "lowest_mixture_of_other_formulas": [{"formula": "BiAs", "space_group": "R3m", "share_of_atoms": 0.5, "formation_energy_eV_per_atom": -0.046, "structure_is_by_analogy": true}, {"formula": "Bi4Te3", "space_group": "R-3m", "share_of_atoms": 0.292, "formation_energy_eV_per_atom": -0.202, "structure_is_from": "the Materials Project"}, {"formula": "Bi2Te3", "space_group": "R-3m", "share_of_atoms": 0.208, "formation_energy_eV_per_atom": -0.268, "structure_is_from": "the Materials Project"}], "energy_above_that_mixture_meV_per_atom": 95}, "structure": {"cell": {"a": 4.495, "c": 20.328}, "sites": [["Bi", "6c", 0, 0, 0.2602], ["As", "3a", 0, 0, 0], ["Te", "3b", 0, 0, 0.5]], "relaxed_in": "r²SCAN+rVV10", "before_relaxation": {"source": "a calculated one from the Alexandria database", "space_group": "R-3m", "cell": {"a": 4.541, "c": 20.561}, "sites": [["Bi", "6c", 0, 0, 0.2599], ["As", "3a", 0, 0, 0], ["Te", "3b", 0, 0, 0.5]]}}, "notes_on_the_results": {"notes": ["DFT reaches this structure both by itself and after a learned potential has taken the relaxation's first steps. No distortion of lower symmetry was looked for, except any that an order of spins or orbitals brings, so the crystal may be unstable against one.", "Through its 3 As and 3 Te, Bi shares edges with 12 Bi, and corners with 6 Bi (Bi–As/Te–Bi 180°).", "No lower state came from starting with parallel or opposed spins."], "on_the_method": {"known_error": "On compounds with a large volume per atom in our tests, it missed measured formation enthalpies by 0.06 eV per atom and volumes by 1.7% on average. Its competing phases and elements may have used any of our builds. Put on one zero, their energies agreed within 0.13 meV per atom in nine of ten, but about one magnetic run in fifty ended in another state."}}, "run_times": {"relaxation_and_ground_state": ["The learned potential PET-MAD, first guess at the structure, which DFT may not use (4 atoms): 13 s on 4 vCPUs (AMD EPYC).", "Our DFT code, r²SCAN+rVV10 single point, 8 runs: from 7 s (4 atoms, 108 k-points, spin-polarised) to 12 s (4 atoms, 256 k-points, spin-polarised, light settings) on 4 vCPUs (AMD EPYC), summing to 74 s.", "Our DFT code, r²SCAN+rVV10 single point, 2 runs (8 atoms, 128 k-points, spin-polarised, light settings): 8 to 9 s each on 16 vCPUs (AMD EPYC).", "Our DFT code, r²SCAN+rVV10 relaxation, 3 runs (4 atoms): from 12 s (392 k-points, spin-polarised, 7 steps) to 15 s (2,048 k-points, 5 steps) on 16 vCPUs (AMD EPYC), summing to 42 s.", "Our DFT code, r²SCAN+rVV10 relaxation, 2 runs (4 atoms, 3 steps): 7 s (196 k-points) and 11 s (338 k-points) on 4 vCPUs (AMD EPYC).", "Our DFT code, r²SCAN+rVV10 single point with band energies (4 atoms, 392 k-points, bands at 213 k-points): 16 s on 4 vCPUs (AMD EPYC).", "Our DFT code, r²SCAN+rVV10 single point with density of states (4 atoms, 1,323 k-points): 9 s on 16 vCPUs (AMD EPYC).", "Our DFT code, r²SCAN+rVV10+SOC single point with density of states (4 atoms, 1,323 k-points): 20 s on 16 vCPUs (AMD EPYC).", "Together these used 32 vCPU-minutes."]}}